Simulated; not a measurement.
{"formula": "MgGa2SnAs4", "space_group": "I-42m", "property": "point defect", "of": {"defect": "Al on Sn's site"}, "method": {"name": "r²SCAN+rVV10 supercell at one k-point, searched from several starting structures in PBEsol, corrected for its size, and set against HSE06's band edges", "program": "VASP 6.6.1, with our DFT code for the band edges and the permittivity, and pydefect 0.10.1 for the correction", "known_error": "Twenty-four acceptors' levels were 0.26 eV from measured ones on average, and mostly too deep; formation energies were 0.5 eV off for Schottky and Frenkel pairs, nearly all in halides, and a like calculation of neutral oxygen vacancies was 0.8 eV off."}, "notes": ["Charges from +1 to −1 were calculated, in a supercell of 48 atoms whose images lie 10.9 Å apart. There, at one mean-value k-point, away from Γ, VASP relaxed eight defect structures with PBEsol, and then, with r²SCAN+rVV10, the best at each charge that the defect held. A relaxation stops, often at its first step in the second functional, once it is predicted to gain under 4 meV more in the first or 8 meV in the second, and that gain is counted. One that runs out of steps may have up to 50 meV left. The size correction (after Kumagai and Oba) uses a static permittivity of 13.2 to 13.4 by axis.", "Only the nearest neighbours are listed, so longer bonds may be left out.", "The remaining notes are on the crystal's structure and ground state.", "With spin–orbit coupling a gap in r²SCAN+rVV10 is usually too narrow, so it needn't be nearer the real one than the gap without."], "caution": "The crystal's structure or ground state is in some doubt; see the notes after the results.", "structure": {"cell": {"a": 5.819, "c": 11.735}, "sites": [["Mg", "2a", 0, 0, 0], ["Ga", "4d", 0, 0.5, 0.25], ["Sn", "2b", 0, 0, 0.5], ["As", "8i", 0.2471, 0.2471, 0.1333]], "relaxed_in": "r²SCAN+rVV10", "starting_structure": "a calculated one from the Alexandria database"}, "values": {"host_band_gap_eV": 1.17, "stable_charges": [0, -1], "transition_levels": [{"charges": "0/-1", "above_valence_band_eV": 0.03, "below_conduction_band_eV": 1.14, "kind": "shallow acceptor"}], "formation_energy_with_fermi_level_at_valence_band_top_eV": {"+1": 1.36, "0": 0.96, "-1": 0.99}, "formation_energy_with_fermi_level_in_mid_gap_eV": 0.41, "growth_for_these_energies": {"favours_the_defect": "most", "chemical_potentials_from_elements_at_0_K_eV": {"Al": -1.15, "Sn": -0.22}, "in_equilibrium_with": ["the phases into which the crystal would decompose, in its place", "solid MgSnAs₂ from the Materials Project", "solid AlAs from the Materials Project", "solid Mg₃As₂ from the Materials Project", "solid MgAs₄ from the Materials Project"]}}, "ground_state": {"method": "r²SCAN+rVV10", "program": "our DFT code", "energy_above_hull_meV_per_atom": 24, "magnetic_order": "none"}, "notes_on_the_results": {"notes": ["Aligned by the mean electrostatic potential, HSE06's valence-band top lies 0.17 eV below r²SCAN+rVV10's, and its conduction-band bottom 0.19 eV above r²SCAN+rVV10's, whose gap is 0.81 eV with the supercell's settings. These values leave out spin–orbit coupling, which narrows the ground state's gap by 0.10 eV. Unless it is said below, a deep level stays put while those edges move, so its depth changes by that edge's shift.", "The level (0/−1) is shallow: no deeper state of its hole was found by a search that began in PBEsol, and a hydrogen-like model with a calculated band mass of 0.36 free-electron masses binds it by roughly 0.028 eV. No positive state was found to be stable in the gap (though the crossing (+1/−1) lies only 0.19 eV inside the valence band).", "At a charge of −1, it has 4 As at 2.46 Å, where Sn had 4 As at 2.60 Å.", "At a charge of +1 it or the atoms near it can rearrange, but the best such structure that was found misses being stable by 0.40 eV where it comes nearest: it has 4 As at 2.38 to 2.54 Å, where Sn had 4 As at 2.60 Å, and lies 0.4 Å off the site, and 2 As atoms have moved 0.7 Å off their sites, and two As have formed a bond of 2.72 Å.", "These energies put the crystal 24 meV per atom above its competing phases of other formulas, which is within the functional's error, so it is taken as level with them, which narrows the chemical potentials' range or fixes them.", "With the Fermi level less than 0.17 eV below the conduction-band bottom its energy is below zero, so it would form until it had pushed the Fermi level back.", "The remaining notes are on the crystal's structure and ground state.", "At its size, the gap in r²SCAN+rVV10 is typically 20 to 40% too narrow, by our tests, and can be under half the real one."]}, "run_times": {"this_property": ["Our DFT code, r²SCAN single point, 2 runs (8 atoms): 5 s (75 k-points) and 13 s (200 k-points) on 4 vCPUs (Intel Xeon).", "Our DFT code, r²SCAN single point with band energies, 3 runs (8 atoms): from 6 s (5×5×5 k-mesh, bands at 4 k-points) to 12 s (147 k-points, bands at 70 k-points) on 4 vCPUs, summing to 28 s.", "Our DFT code, HSE06 single point with band energies (8 atoms, 75 k-points, bands at 1 k-point): 58 s on 16 vCPUs (Intel Xeon).", "Our DFT code, r²SCAN DFPT Γ-point phonons, permittivity and Born charges with their ground state (8 atoms, 147 k-points, further k-points of its own for the field's response): 62 s on 16 vCPUs (AMD EPYC).", "pydefect, finite-size charge corrections, 7 runs: 2 to 3 s each on 4 vCPUs (Intel Xeon), summing to 15 s.", "Its runs, timed or not, include those on the perfect crystal, and any on an element, but not those behind its hull of competing phases."]}}